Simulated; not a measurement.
{"formula": "MgFeF4", "space_group": "Cmmm", "property": "orbital make-up of the electronic states", "method": {"name": "r²SCAN+U (U = 2.5 eV on Fe), with Löwdin's projections of the states", "program": "our DFT code", "known_error": "In our tests on eleven compounds of Cr to Ni, VASP's U, which acts on other orbitals than our DFT code's, gave the d states 1 to 9 points more of the valence edge, in one made the lowest empty state another band's, and moved the d states' centre up by up to 0.4 eV and the anion's p down by up to 0.6 in the five where those were compared, while another choice of orbitals often changes a share by 10 to 60% of itself."}, "notes": ["Our DFT code projects the states on free atoms' orbitals, made orthogonal by Löwdin's method, and our own script averages over energy, so counts and shares are approximate.", "A shell's centre is the mean energy of the middle 80% of its filled states, over all its element's atoms, and its marks are the means around their 10% and 90% points. Its count includes its share of the bonds, so a formally empty shell has one too.", "What a shell has below the lowest energy that is counted, as in the 2s bands of N, O and F, is left out, so its count can be short.", "Energies are from the valence-band top, and states are counted down to −12 eV. A shell may have gaps between its marks, so its centre is a mean and needn't be a level. Weight in a distant band can pull a mark far out, and the centre too.", "The U lowers the filled states of the shell that it acts on and raises the empty ones, so these figures depend on its size.", "The shares of the highest filled and the lowest empty state are means over any states that are degenerate with them. Those within 0.3 eV can differ, since a flatter band nearby can outweigh that state.", "The rest of the states lies in shells that aren't named, such as most elements' outer s, or in no orbital, as between the atoms. At the lowest empty state it is so large that the named shells are a poor description. Most metals' empty p shells aren't projected on, so their neighbours' counts and shares take in part of that weight.", "The remaining notes are on the crystal's structure and ground state.", "In our tests on five chlorides and bromides, the gap in r²SCAN with a U was up to 1.5 eV too narrow. We have tested no fluoride, whose gap may be several eV too narrow.", "r²SCAN+U can choose the wrong magnetic order, or give one to a crystal that really has none."], "caution": "The crystal's structure or ground state is in some doubt; see the notes after the results.", "structure": {"cell": {"a": 6.608, "b": 6.663, "c": 3.155}, "sites": [["Mg", "2a", 0, 0, 0], ["Fe", "2c", 0.5, 0, 0.5], ["F", "4h", 0.1928, 0, 0.5], ["F", "4i", 0, 0.2935, 0]], "relaxed_in": "r²SCAN+U (U = 2.5 eV on Fe)", "starting_structure": "a calculated one from the Open Quantum Materials Database"}, "values": {"filled_shells": {"Fe 3d": {"electrons_per_atom": 6.1, "centre_eV": -3.43, "lower_mark_eV": -6.8, "upper_mark_eV": -0.5}, "F 2p": {"electrons_per_atom": 5.8, "centre_eV": -5.63, "lower_mark_eV": -7.2, "upper_mark_eV": -4.1}}, "shares_within_0.3_eV_of_the_valence_band_top_percent": {"Fe 3d": 96, "F 2p": 4}, "shares_within_0.3_eV_of_the_conduction_band_bottom_percent": {"Fe 3d": 95, "F 2p": 3, "the rest": 3}, "shares_of_the_highest_filled_state_percent": {"Fe 3d": 98, "F 2p": 2}, "shares_of_the_lowest_empty_state_percent": {"Fe 3d": 2, "F 2p": 1, "the rest": 97}}, "ground_state": {"method": "r²SCAN+U", "program": "our DFT code", "energy_above_hull_meV_per_atom": 13, "magnetic_order": "antiferromagnetic", "kind_of_order_is_decided_in_this_method": false}, "notes_on_the_results": {"notes": ["The remaining notes are on the crystal's structure and ground state.", "The magnetic order is undecided, since the lowest states are too close to rank with confidence.", "The gap depends on the order: in r²SCAN+U and on the same k-points, another state, with a net moment of 4.0 μB per formula unit, has a gap that is 0.19 eV narrower.", "The electrons with a U may settle in several states, and this is the lowest that a search found in this cell."]}, "run_times": {"this_property": ["Our DFT code, r²SCAN+U single point with density of states (12 atoms, 144 k-points, 1,296-point k-mesh for the density of states, spin-polarised): 22 s on 16 vCPUs (AMD EPYC)."]}}